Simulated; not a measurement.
{"material": "PtIn₂ on Ga₂AsSb(001)", "family": "metallic compounds on III–V and II–VI semiconductors", "design": {"semiconductor": "Ga2AsSb", "face": "(001)", "contact": "PtIn2"}, "name": "PtIn₂ on Ga₂AsSb(001)", "semiconductor": "Ga2AsSb", "semiconductor_face": "(001)", "contact": "PtIn2", "contact_structure": "relaxed from COD 9009697", "contact_space_group": "Fm-3m", "spin": "none, so any magnetic order is left out", "terminating_element": null, "segregated_element": null, "method": "Periodic cells of alternating semiconductor and contact, each with two interfaces and its own orientation of the contact, which takes the strain. The learned potential PET-MAD chose each cell's endings and arrangement. Our DFT code then relaxed all but the semiconductor's middle in r²SCAN (with that build's own PAW datasets, at 570 eV). That build's own runs of the bulk crystals set its energies and levels against tables of the crystals' lattices, energies of formation and HSE06 band edges. Those tables and the comparison with measurements were made beforehand, with older builds of our DFT code. The potential searched the cell twice, on slabs with 6 and with 12 Å of the contact, and the first structure was kept unless the second was over 0.02 J/m² lower by that potential. A barrier joins r²SCAN's Fermi level to the bulk's HSE06 band edges through the electrostatic potential in that middle, with spin–orbit coupling in the valence edge. It and the interface energy are means of the cell's two interfaces. The interface energy is against the bulk semiconductor and the strained contact, whose strain energy is the learned potential's, at the chemical potentials given, which are in the middle of any range that is left free, and against the pure element for any added atoms. That with no reservoir has each cell at the potentials that favour it least, of those that the two crystals allow with the difference between the two mixed elements held as given. A relaxation has settled once its forces are under 0.12 eV/Å and the next step promises under 0.03 eV, or once they are under 0.35 eV/Å and two steps have gained under 0.03 eV.", "check_against_measurements": {"summary": "This method failed its comparison with measurements on such contacts. Against 47 published barriers of cleanly laid contacts on III–V crystals, nearly all pure metals and two on an antimony-covered face, it was 0.30 eV off (root mean square), and 0.19 eV too low on average. The difference between two contacts on one crystal was 0.22 eV off, which is worse than the 0.17 eV of predicting none, though the difference between two semiconductors under one metal did beat that. These compounds, the ordered alloys and interface energies are unchecked. So these values are this method's, and aren't known to be a real contact's.", "properties": {}}, "notes": ["with one cell, the barrier is that of the arrangement found, and another search could give a different one", "arsenic's chemical potential is against its layers as r²SCAN relaxed them, which lie much further apart than in grey arsenic", "every interface is clean and at 0 K; the search lets the outer 3 to 4 Å of each crystal mix, which for a reactive metal can take up most or all of the contact, as that may be only 11 Å thick", "the search is short and can miss the lowest arrangement, and the barriers have no image lowering or band bending", "the k-mesh is shifted to leave out the zone's centre, so states at a band's very edge aren't sampled; a negative barrier means that the Fermi level lies in the band, and its size is rough", "VASP supplied the band edges' small steps from the k-mesh to the true extrema, and the spin–orbit shift", "the two mixed elements' chemical potentials differ as the energies of formation of GaAs and GaSb do, or as nearly as the contact allows", "Ga₂AsSb is an ordered crystal, which stands for the alloy with equal parts", "a parent compound's calculated gap is 0.2 to 0.4 eV too narrow, so this crystal's is probably narrower than the real alloy's"], "caution": "Some of these results are doubtful; see the notes after them.", "electron_barrier_eV": 0.23, "hole_barrier_eV": 0.18, "hse06_band_gap_eV": 0.41, "interface_energy_J_per_m2": 0.7, "interface_energy_with_no_reservoir_J_per_m2": 1.07, "values_are": "means over the cells", "cells_without_a_result": 0, "barrier_standard_error_eV": 0.14, "barrier_standard_error_is": "from the 0.14 eV by which such a contact's cells usually scatter", "chemical_potentials_against_the_elements_eV": {"Ga": -0.2, "As": -0.63, "Sb": -0.2, "Pt": -0.91, "In": -0.46}, "cells": [{"contact_face": "(100)", "contact_strains_percent": [3.1, 3.1], "area_angstrom2": 87.2, "formula": "As20Ga43In32Pt20Sb25", "electron_barrier_eV": 0.23, "hole_barrier_eV": 0.18, "interface_energy_J_per_m2": 0.7, "k_mesh": [4, 4, 1], "largest_force_eV_per_angstrom": 0.05, "relaxation_settled": true, "thickest_mixed_layer_angstrom": 0.0, "contact_atoms": 52, "contact_atoms_over_3.6_angstrom_from_the_semiconductors": 32, "structure_from_the_learned_potential": {"lattice_angstrom": [[4.176, 8.351, 0.0], [-8.351, 4.176, 0.0], [-2.472, 2.895, 39.262]], "species": ["Pt", "Pt", "Pt", "Pt", "In", "In", "In", "In", "In", "In", "In", "In", "Pt", "Pt", "Pt", "Pt", "Ga", "Ga", "Ga", "Sb", "Sb", "Sb", "Sb", "Sb", "Ga", "Ga", "Ga", "Ga", "Ga", "As", "As", "As", "As", "As", "Ga", "Ga", "Ga", "Ga", "Ga", "Sb", "Sb", "Sb", "Sb", "Sb", "Ga", "Ga", "Ga", "Ga", "Ga", "As", "As", "As", "As", "As", "Ga", "Ga", "Ga", "Ga", "Ga", "Sb", "Sb", "Sb", "Sb", "Sb", "Ga", "Ga", "Ga", "Ga", "Ga", "As", "As", "As", "As", "As", "Ga", "Ga", "Ga", "Ga", "Ga", "Sb", "Sb", "Sb", "Sb", "Sb", "Ga", "Ga", "Ga", "Ga", "Ga", "As", "As", "As", "As", "As", "Ga", "Ga", "Ga", "Ga", "Sb", "Sb", "Ga", "Sb", "Sb", "Sb", "Pt", "Pt", "Pt", "Pt", "In", "In", "In", "In", "In", "In", "In", "In", "Pt", "Pt", "Pt", "Pt", "In", "In", "In", "In", "In", "In", "In", "In", "Pt", "Pt", "Pt", "Pt", "In", "In", "In", "In", "In", "In", "In", "In"], "cartesian_positions_angstrom": [[-0.997, 10.556, -15.458], [-3.157, 6.242, -15.424], [3.092, 8.412, -15.365], [1.073, 4.196, -15.351], [-2.055, 8.422, -14.11], [-3.047, 11.776, -13.997], [-1.144, 4.986, -13.965], [0.006, 2.118, -13.756], [-5.148, 7.45, -13.678], [2.066, 6.309, -13.668], [0.95, 9.298, -13.672], [-4.164, 4.199, -13.662], [-3.891, 9.67, -12.48], [-0.334, 7.081, -12.442], [-6.229, 5.39, -12.14], [-2.112, 2.932, -12.125], [-2.397, 8.03, -11.361], [-2.226, 11.346, -11.341], [-1.883, 5.234, -11.221], [0.012, 2.072, -10.575], [-4.031, 2.153, -10.37], [-4.363, 6.196, -10.343], [-4.792, 10.395, -10.132], [0.606, 6.316, -10.12], [0.097, 4.052, -8.749], [-0.086, 0.108, -8.743], [0.077, 8.437, -8.655], [-4.278, 8.291, -8.624], [-4.142, 4.148, -8.643], [-6.297, 4.165, -7.352], [2.061, 4.114, -7.198], [2.102, 8.422, -7.218], [-2.025, 4.194, -7.335], [-2.091, 8.354, -7.362], [-2.1, 10.444, -5.942], [-6.273, 6.196, -5.89], [2.086, 6.274, -5.897], [-2.078, 2.154, -5.889], [-2.075, 6.273, -5.939], [-4.176, 2.088, -4.326], [-4.176, 6.264, -4.326], [-4.176, 10.439, -4.326], [0.0, 2.088, -4.326], [0.0, 6.264, -4.326], [-4.176, 4.176, -2.748], [-4.176, 8.351, -2.748], [0.0, 0.0, -2.748], [0.0, 4.176, -2.748], [0.0, 8.351, -2.748], [-6.264, 4.176, -1.374], [2.088, 4.176, -1.374], [2.088, 8.351, -1.374], [-2.088, 4.176, -1.374], [-2.088, 8.351, -1.374], [-2.088, 10.439, -0.0], [-6.264, 6.264, -0.0], [2.088, 6.264, -0.0], [-2.088, 2.088, -0.0], [-2.088, 6.264, -0.0], [-4.176, 2.088, 1.579], [-4.176, 6.264, 1.579], [-4.176, 10.439, 1.579], [0.0, 2.088, 1.579], [0.0, 6.264, 1.579], [-4.176, 4.176, 3.158], [-4.176, 8.351, 3.158], [0.0, 0.0, 3.158], [0.0, 4.176, 3.158], [0.0, 8.351, 3.158], [-6.264, 4.176, 4.531], [2.088, 4.176, 4.531], [2.088, 8.351, 4.531], [-2.088, 4.176, 4.531], [-2.088, 8.351, 4.531], [-2.078, 10.44, 5.879], [-6.252, 6.275, 5.922], [2.071, 6.267, 5.925], [-2.083, 2.087, 5.921], [-2.101, 6.253, 5.902], [-4.147, 10.414, 7.463], [-4.195, 2.12, 7.483], [-4.162, 6.268, 7.511], [-0.04, 6.17, 7.512], [0.012, 2.142, 7.52], [-0.12, 8.32, 8.959], [-8.223, 4.175, 8.991], [-4.213, 8.362, 9.098], [-4.116, 4.19, 9.117], [0.004, 4.154, 9.261], [2.06, 8.213, 10.1], [-2.155, 8.513, 10.474], [-6.169, 4.332, 10.495], [-6.178, 8.254, 10.601], [-2.143, 4.219, 10.627], [-2.069, 1.902, 11.336], [2.054, 6.308, 11.622], [-1.94, 10.613, 11.78], [-5.846, 6.22, 12.214], [-0.043, 1.934, 13.021], [-2.568, 7.673, 13.083], [-2.767, 4.337, 13.34], [-4.474, 11.54, 13.322], [0.026, 6.3, 13.363], [0.295, 10.168, 13.366], [-4.365, 6.104, 14.233], [-2.367, 10.134, 14.296], [-0.538, 3.993, 14.636], [1.498, 8.091, 14.79], [-5.618, 4.041, 15.764], [-6.55, 7.098, 15.844], [-3.551, 8.186, 16.081], [-1.475, 1.867, 16.054], [-2.573, 5.121, 16.178], [-0.533, 9.231, 16.229], [-4.61, 11.263, 16.2], [0.604, 5.948, 16.288], [-7.638, 5.031, 17.569], [-3.557, 2.976, 17.668], [-5.59, 9.165, 17.703], [-1.452, 7.118, 17.778], [-0.362, 9.237, 19.268], [-4.539, 11.324, 19.209], [-2.478, 5.001, 19.25], [-6.665, 7.086, 19.141], [-3.533, 8.164, 19.233], [0.683, 6.072, 19.294], [-5.622, 4.001, 19.149], [-1.402, 1.906, 19.152], [-0.381, 3.981, 20.774], [-4.566, 6.05, 20.764], [1.708, 8.178, 20.763], [-2.453, 10.262, 20.756], [0.662, 6.081, 22.377], [-3.488, 8.159, 22.287], [-1.452, 1.905, 22.263], [-5.594, 3.98, 22.339], [-2.47, 5.03, 22.348], [-6.637, 7.128, 22.295], [-0.385, 9.2, 22.384], [-4.56, 11.29, 22.246]]}, "structure_relaxed_in_r2scan": {"lattice_angstrom": [[4.176, 8.351, 0.0], [-8.351, 4.176, 0.0], [-2.478, 2.897, 39.246]], "species": ["Pt", "Pt", "Pt", "Pt", "In", "In", "In", "In", "In", "In", "In", "In", "Pt", "Pt", "Pt", "Pt", "Ga", "Ga", "Ga", "Sb", "Sb", "Sb", "Sb", "Sb", "Ga", "Ga", "Ga", "Ga", "Ga", "As", "As", "As", "As", "As", "Ga", "Ga", "Ga", "Ga", "Ga", "Sb", "Sb", "Sb", "Sb", "Sb", "Ga", "Ga", "Ga", "Ga", "Ga", "As", "As", "As", "As", "As", "Ga", "Ga", "Ga", "Ga", "Ga", "Sb", "Sb", "Sb", "Sb", "Sb", "Ga", "Ga", "Ga", "Ga", "Ga", "As", "As", "As", "As", "As", "Ga", "Ga", "Ga", "Ga", "Ga", "Sb", "Sb", "Sb", "Sb", "Sb", "Ga", "Ga", "Ga", "Ga", "Ga", "As", "As", "As", "As", "As", "Ga", "Ga", "Ga", "Ga", "Sb", "Sb", "Ga", "Sb", "Sb", "Sb", "Pt", "Pt", "Pt", "Pt", "In", "In", "In", "In", "In", "In", "In", "In", "Pt", "Pt", "Pt", "Pt", "In", "In", "In", "In", "In", "In", "In", "In", "Pt", "Pt", "Pt", "Pt", "In", "In", "In", "In", "In", "In", "In", "In"], "cartesian_positions_angstrom": [[-1.007, 10.55, -15.428], [-3.152, 6.254, -15.408], [3.096, 8.434, -15.352], [1.085, 4.215, -15.311], [-2.053, 8.427, -14.088], [-3.045, 11.796, -14.002], [-1.16, 4.968, -13.958], [0.01, 2.128, -13.754], [-5.161, 7.47, -13.684], [2.074, 6.325, -13.647], [0.979, 9.278, -13.673], [-4.171, 4.201, -13.691], [-3.877, 9.702, -12.463], [-0.35, 7.065, -12.422], [-6.233, 5.383, -12.144], [-2.109, 2.958, -12.124], [-2.44, 8.003, -11.376], [-2.157, 11.32, -11.39], [-1.921, 5.257, -11.23], [0.013, 2.074, -10.579], [-3.994, 2.168, -10.346], [-4.391, 6.184, -10.307], [-4.804, 10.388, -10.121], [0.634, 6.309, -10.119], [0.112, 4.053, -8.748], [-0.101, 0.104, -8.746], [0.084, 8.438, -8.662], [-4.297, 8.288, -8.609], [-4.137, 4.147, -8.616], [-6.306, 4.163, -7.349], [2.057, 4.112, -7.174], [2.098, 8.424, -7.209], [-2.012, 4.191, -7.331], [-2.092, 8.354, -7.37], [-2.101, 10.438, -5.943], [-6.275, 6.184, -5.883], [2.086, 6.277, -5.892], [-2.078, 2.158, -5.885], [-2.071, 6.277, -5.94], [-4.176, 2.088, -4.326], [-4.176, 6.264, -4.326], [-4.176, 10.439, -4.326], [0.0, 2.088, -4.326], [0.0, 6.264, -4.326], [-4.176, 4.176, -2.748], [-4.176, 8.351, -2.748], [0.0, 0.0, -2.748], [0.0, 4.176, -2.748], [0.0, 8.351, -2.748], [-6.264, 4.176, -1.374], [2.088, 4.176, -1.374], [2.088, 8.351, -1.374], [-2.088, 4.176, -1.374], [-2.088, 8.351, -1.374], [-2.088, 10.439, 0.0], [-6.264, 6.264, 0.0], [2.088, 6.264, 0.0], [-2.088, 2.088, 0.0], [-2.088, 6.264, 0.0], [-4.176, 2.088, 1.579], [-4.176, 6.264, 1.579], [-4.176, 10.439, 1.579], [0.0, 2.088, 1.579], [0.0, 6.264, 1.579], [-4.176, 4.176, 3.158], [-4.176, 8.351, 3.158], [0.0, 0.0, 3.158], [0.0, 4.176, 3.158], [0.0, 8.351, 3.158], [-6.264, 4.176, 4.531], [2.088, 4.176, 4.531], [2.088, 8.351, 4.531], [-2.088, 4.176, 4.531], [-2.088, 8.351, 4.531], [-2.076, 10.439, 5.876], [-6.252, 6.275, 5.923], [2.076, 6.268, 5.927], [-2.081, 2.085, 5.926], [-2.097, 6.25, 5.902], [-4.141, 10.417, 7.458], [-4.198, 2.124, 7.479], [-4.16, 6.266, 7.505], [-0.036, 6.16, 7.507], [0.017, 2.15, 7.522], [-0.136, 8.315, 8.944], [-8.201, 4.178, 8.99], [-4.21, 8.364, 9.085], [-4.113, 4.188, 9.113], [0.001, 4.156, 9.268], [2.058, 8.221, 10.063], [-2.158, 8.52, 10.476], [-6.161, 4.347, 10.501], [-6.168, 8.268, 10.593], [-2.15, 4.243, 10.626], [-2.068, 1.916, 11.295], [2.078, 6.331, 11.615], [-1.927, 10.617, 11.774], [-5.824, 6.251, 12.23], [-0.025, 1.964, 12.955], [-2.596, 7.672, 13.091], [-2.776, 4.29, 13.416], [-4.469, 11.583, 13.326], [0.025, 6.284, 13.343], [0.305, 10.118, 13.348], [-4.356, 6.086, 14.254], [-2.351, 10.131, 14.282], [-0.537, 3.966, 14.629], [1.484, 8.062, 14.784], [-5.622, 4.044, 15.801], [-6.557, 7.081, 15.818], [-3.55, 8.198, 16.081], [-1.485, 1.849, 16.074], [-2.563, 5.102, 16.197], [-0.538, 9.237, 16.226], [-4.609, 11.262, 16.192], [0.595, 5.927, 16.27], [-7.655, 5.036, 17.566], [-3.564, 2.989, 17.644], [-5.59, 9.154, 17.66], [-1.461, 7.128, 17.729], [-0.364, 9.248, 19.254], [-4.545, 11.316, 19.202], [-2.476, 5.019, 19.25], [-6.659, 7.081, 19.143], [-3.539, 8.148, 19.225], [0.675, 6.064, 19.26], [-5.633, 4.011, 19.162], [-1.402, 1.931, 19.15], [-0.394, 4.001, 20.781], [-4.559, 6.046, 20.797], [1.717, 8.182, 20.719], [-2.465, 10.259, 20.739], [0.666, 6.094, 22.362], [-3.469, 8.179, 22.288], [-1.465, 1.896, 22.259], [-5.617, 3.971, 22.337], [-2.466, 5.048, 22.356], [-6.646, 7.128, 22.293], [-0.386, 9.204, 22.378], [-4.56, 11.293, 22.245]]}}], "notes_on_the_results": {"notes": ["the search could add or remove atoms at the chemical potentials given, as if from a reservoir, and the interface energy includes what that gained; had the two crystals been their only source, with pure elements left over or the alloy's proportions shifted, the same cells would give 1.07 J/m², or less if those elements reacted in turn", "along (001) this ordered alloy is a stack of pure planes, and the search tried only three of each face's four endings, so which parent compound's layer meets the contact, and a surplus of up to a plane, may come from that limit or from only a slight preference"]}, "run_times": ["structure search with the learned potential PET-MAD (138 atoms): 533 s on 16 vCPUs (AMD EPYC).", "structure search with the learned potential PET-MAD (140 atoms): 817 s on 16 vCPUs (AMD EPYC).", "r²SCAN relaxation of a contact's cell in our DFT code (140 atoms): 264 s on 32 vCPUs (Intel Xeon).", "r²SCAN single point of a contact's cell in our DFT code (140 atoms): 279 s on 60 vCPUs (Intel Xeon).", "r²SCAN single point of the bulk semiconductor in our DFT code (4 atoms): 6 s on 16 vCPUs (Intel Xeon).", "r²SCAN single points of the bulk references in our DFT code, 4 runs (1 to 4 atoms): 3 to 17 s each on 8 vCPUs (AMD EPYC, Intel Xeon).", "r²SCAN single points of the bulk references in our DFT code, 3 runs (1 to 4 atoms): 4 to 7 s each on 16 vCPUs (AMD EPYC)."]}